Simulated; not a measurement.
{"property": "how strain changes a hop's barrier", "host": "zinc-blende GaP", "formula": "GaP", "defect": "an interstitial Zn", "symbol": "Zn_i", "method": "Plane-wave PAW DFT, in a supercell of 256 sites with one k-point away from Γ, Gaussian smearing of 0.01 eV and no symmetry, at 0 K and without vibrations, dispersion or spin–orbit coupling. The starts are the lowest form and the highest saddle of the lowest path for long-range travel that a search with elastic bands had found in r²SCAN, without strain and with an older build. r²SCAN relaxed the atoms to 0.005 eV/Å without strain, and to 0.01 at each strain of the series. The saddle, to twice those forces, came from a minimum-mode search that tested its curvature and order once but not its ends, and was mostly followed by relaxations across that mode and our own Newton steps along it. HSE06 and PBEsol each moved the atoms again, without strain. Each method has its own lattice and elastic constants, and its cutoff's middle is 450 eV in r²SCAN, 390 eV in HSE06 and 390 eV in PBEsol. Each relaxed cell was searched for lower electronic states. A strained one starts from the unstrained structure and magnetic order, so another form may come lower under strain. Dipoles come from the stress less the perfect supercell's, averaged over the defect's own symmetry.", "known_error": "This kind missed its check against measurements. The main methods missed five measured migration volumes, all small, by 93% of their mean size on average. Only one was in a host with a gap, germanium, where r²SCAN has the right sign but over twice the size. No saddle's anisotropy was checked. A migration volume can depend on the supercell's size, mostly in oxides and Ge. In r²SCAN a larger supercell changed 13 of 77 migration volumes by over 10% and 0.5 Å³, with a median of 19% among those. Ten of them were among the 32 in oxides, and two among the five in Ge.", "definitions": "Strain and stress are positive in tension. The conventional cell's a lies along x and its b in the plane of x and y, and tensors are listed as xx, yy, zz, yz, xz and xy. The elastic dipole is minus the formation energy's slope in the strain, with the atoms' chemical potentials fixed. The relaxation volume is that energy's slope in the pressure, where 1 Å³ is 6.24 meV/GPa. It's the crystal's change of volume at a fixed number of sites. An atom's listed neighbours are only its nearest, and may leave out bonds that are over about a tenth longer. The barrier is the saddle's energy over the lowest form's, which needn't lie beside it, and leaves out the defect's formation. The migration dipole is the saddle's less the mean over the lowest form's orientations, and a positive migration volume means that pressure raises the barrier. Under biaxial strain the crystal is a film on the named plane with a free face, and under uniaxial stress a bar along the named direction with free sides, both by linear elasticity. Slopes are for the printed orientation under each equivalent plane or direction. The series takes at each sign the one that lowers the energy most, as if the defect could turn, and does so for the form and the saddle separately, so it gives the easiest copy of this hop, which needn't be enough for long-range travel. The barrier's slopes hold only while a strain splits the lowest form's orientations by less than kT.", "notes": ["In its lowest form the added Zn has taken a site of Ga, and the atom between the sites is the Ga that it ousted.", "Another path's top lay within 0.15 eV of this saddle, and could come lower under strain.", "This charge needn't be the stable one at a given Fermi level."], "host_crystal": {"space_group": "F-43m", "a_b_c_Å": {"r²SCAN": [5.452, 5.452, 5.452], "HSE06": [5.465, 5.465, 5.465], "PBEsol": [5.438, 5.438, 5.438]}, "volume_per_atom_Å3": {"r²SCAN": 20.26, "HSE06": 20.4, "PBEsol": 20.1}, "bulk_modulus_GPa": {"r²SCAN": 88, "HSE06": 88, "PBEsol": 85}, "elastic_constants_in_r²SCAN_GPa": {"C11": 142, "C12": 61, "C44": 73}, "band_gap_eV": {"r²SCAN": 1.85, "HSE06": 2.27, "PBEsol": 1.46}, "gap_under_pressure_meV_per_GPa": {"r²SCAN": -19.1, "HSE06": -20.1, "PBEsol": -21.1}}, "lowest_form": {"charge": 0, "net_spin_μB": 0, "structure_in_r²SCAN": {"point_group_within_0.04_Å": "3m", "in_words": "One Zn has 1 P at 2.23 Å, 1 Ga at 2.42 Å and 3 P at 2.52 Å, and lies 0.34 Å from a site of Ga, which in the perfect crystal has 4 neighbours at a mean 2.36 Å. One Ga lies between the sites, with 1 Zn at 2.42 Å, 3 Ga at 2.61 Å and 3 P at 2.61 Å.", "nearest_atoms_Å": ["Ga 0.70 -0.70 -0.70", "Zn -0.70 0.70 0.70", "P -1.99 1.99 1.99", "P 0.86 -0.86 1.90", "P -1.90 -0.86 -0.86", "P 0.86 1.90 -0.86", "Ga -0.57 -2.31 -2.31", "Ga 2.31 0.57 -2.31", "Ga 2.31 -2.31 0.56"]}, "Bader_charges_and_volumes_in_r²SCAN": "Zn +0.61 e and 14.6 Å³; Ga +0.40 e and 14.4 Å³; the perfect host's Ga +0.92 e and 14.7 Å³; the perfect host's P -0.92 e and 25.8 Å³", "elastic_dipole_eV": {"r²SCAN": [9.1, 9.1, 9.1, 0.9, -0.9, -0.9], "HSE06": [9.5, 9.5, 9.5, 0.9, -0.9, -0.9], "PBEsol": [8.2, 8.2, 8.2, 0.5, -0.5, -0.5]}, "relaxation_volume_Å3": {"r²SCAN": 16.6, "HSE06": 17.3, "PBEsol": 15.6}}, "saddle": {"charge": 0, "net_spin_μB": 0, "structure_in_r²SCAN": {"point_group_within_0.04_Å": "m", "in_words": "One Zn lies between the sites, with 1 P at 2.35 Å, 2 Ga at 2.52 to 2.60 Å, 2 P at 2.62 Å and 2 Ga at 2.76 Å. One Ga has 3 P at 2.29 to 2.40 Å and 1 Zn at 2.52 Å, and lies 0.96 Å from a site of Ga, which in the perfect crystal has 4 neighbours at a mean 2.36 Å.", "nearest_atoms_Å": ["Ga -0.24 -0.87 -0.87", "Zn 0.24 0.87 0.87", "P -2.16 -1.75 -1.75", "P -2.08 1.16 1.16", "P 0.82 1.13 -1.67", "P 0.82 -1.67 1.13", "Ga -0.75 2.58 2.58", "Ga 2.15 2.51 -0.25", "Ga 2.15 -0.25 2.51"]}, "Bader_charges_and_volumes_in_r²SCAN": "Zn +0.37 e and 14.0 Å³; Ga +0.69 e and 16.2 Å³", "elastic_dipole_eV": {"r²SCAN": [11.6, 7.0, 7.0, 2.1, -0.2, -0.2], "HSE06": [11.7, 7.2, 7.2, 1.9, -0.2, -0.2], "PBEsol": [10.7, 6.1, 6.1, 1.4, 0.5, 0.5]}, "relaxation_volume_Å3": {"r²SCAN": 15.7, "HSE06": 15.8, "PBEsol": 14.4}}, "hop": {"largest_moves_between_its_ends": "Zn by (-1.5, -1.2, -1.1) Å and Ga by (1.3, -1.1, -1.1) Å", "barrier_eV": {"r²SCAN": 1.09, "HSE06": 1.17, "PBEsol": 1.0}, "migration_dipole_eV": {"r²SCAN": [2.5, -2.1, -2.1, 2.1, -0.2, -0.2], "HSE06": [2.2, -2.3, -2.3, 1.9, -0.2, -0.2], "PBEsol": [2.5, -2.1, -2.1, 1.4, 0.5, 0.5]}, "migration_volume_Å3": {"r²SCAN": -1.0, "HSE06": -1.4, "PBEsol": -1.1}, "slopes_of_the_barrier": {"meV_per_%_of_biaxial_strain": {"(0 0 1), (0 1 0)": {"r²SCAN": -22, "HSE06": -19, "PBEsol": -23}, "(1 0 0)": {"r²SCAN": 63, "HSE06": 65, "PBEsol": 65}}, "meV_per_%_of_strain_under_uniaxial_stress": {"[1 1 0], [1 0 1]": {"r²SCAN": -8, "HSE06": -7, "PBEsol": -16}, "[1 -1 0], [1 0 -1]": {"r²SCAN": -13, "HSE06": -11, "PBEsol": -6}, "[0 1 1]": {"r²SCAN": 10, "HSE06": 12, "PBEsol": 17}, "[0 1 -1]": {"r²SCAN": 52, "HSE06": 51, "PBEsol": 46}}}, "classical_rates_with_an_assumed_prefactor_of_1e13_per_s": {"at_400_°C": {"log10_of_hops_per_s": {"r²SCAN": 4.9, "HSE06": 4.2, "PBEsol": 5.5}, "factor_at_1_GPa_of_pressure": {"r²SCAN": 1.1, "HSE06": 1.2, "PBEsol": 1.1}, "range_of_the_methods_in_decades": 1.3}}}, "agreement_of_the_methods": "Each of the defect's volumes and slopes has 3 methods. Of the 9 that aren't close to zero, they agree on every sign, and their range is a median 16% of the largest size.", "series_in_r²SCAN": {"hydrostatic_pressure": {"volume_change_%": [-1.5, 0.0, 1.5], "pressure_GPa": [1.36, 0.0, -1.27], "lowest_form": {"change_in_formation_energy_meV": [138, 0, -135], "mean_distance_from_Zn_to_its_1_nearest_P_Å": [2.225, 2.233, 2.241]}, "saddle": {"change_in_formation_energy_meV": [130, 0, -128], "mean_distance_from_Zn_to_its_3_nearest_P_Å": [2.514, 2.528, 2.542]}, "barrier_eV": [1.079, 1.088, 1.095]}, "biaxial_strain_on_(0 0 1)_unless_another_is_named": {"strain_%": [-2.0, -1.0, 0.0, 1.0, 2.0], "stress_GPa": [-3.24, -1.57, 0.0, 1.46, 2.83], "volume_change_per_unit_strain": 1.15, "lowest_form": {"change_in_formation_energy_meV": [209, 105, 0, -104, -208], "mean_distance_from_Zn_to_its_1_nearest_P_Å": [2.221, 2.227, 2.233, 2.24, 2.246]}, "saddle": {"plane": ["(1 0 0)", "(1 0 0)", null, "(0 0 1)", "(0 0 1)"], "change_in_formation_energy_meV": [67, 38, 0, -133, -278], "mean_distance_from_Zn_to_its_3_nearest_P_Å": [2.507, 2.518, 2.528, 2.536, 2.543]}, "barrier_eV": [0.947, 1.021, 1.088, 1.059, 1.018]}, "uniaxial_stress_along_[1 1 0]_unless_another_is_named": {"strain_%": [-1.0, 0.0, 1.0], "stress_GPa": [-1.52, 0.0, 1.45], "volume_change_per_unit_strain": 0.56, "lowest_form": {"direction": ["[1 1 0]", null, "[1 -1 0]"], "change_in_formation_energy_meV": [40, 0, -63], "mean_distance_from_Zn_to_its_1_nearest_P_Å": [2.231, 2.233, 2.237]}, "saddle": {"direction": ["[0 1 -1]", null, "[1 -1 0]"], "change_in_formation_energy_meV": [-2, 0, -77], "mean_distance_from_Zn_to_its_3_nearest_P_Å": [2.523, 2.528, 2.567]}, "barrier_eV": [1.046, 1.088, 1.074]}}, "run_times": ["r²SCAN relaxation and search for lower states of the perfect supercell, in the DFT code (256 atoms): 176 s on 32 vCPUs (AMD EPYC).", "r²SCAN relaxation and search for lower states, in the DFT code (257 atoms): 283 s on 32 vCPUs (AMD EPYC 9755).", "r²SCAN relaxations and searches for lower states under strain of the perfect supercell, in the DFT code, 6 runs (256 atoms): 316 to 649 s each on 32 vCPUs (AMD EPYC).", "r²SCAN relaxations and searches for lower states under strain, in the DFT code (257 atoms): 2,311 s on 32 vCPUs (Intel Xeon).", "r²SCAN saddle search and search for lower states, in the DFT code (257 atoms): 2,183 s on 32 vCPUs (Intel Xeon).", "r²SCAN saddle searches and searches for lower states under strain, in the DFT code (257 atoms): 7,591 s on 32 vCPUs (AMD EPYC 9755).", "HSE06 relaxation and search for lower states of the perfect supercell, in the DFT code (256 atoms): 56 s on one H200.", "HSE06 relaxation and search for lower states, in the DFT code (257 atoms): 57 s on one H100.", "HSE06 saddle search and search for lower states, in the DFT code (257 atoms): 185 s on one H100.", "PBEsol relaxation and search for lower states of the perfect supercell, in the DFT code (256 atoms): 196 s on 16 vCPUs (AMD EPYC).", "PBEsol relaxation and search for lower states, in the DFT code (257 atoms): 384 s on 16 vCPUs (AMD EPYC 9755).", "PBEsol saddle search and search for lower states, in the DFT code (257 atoms): 399 s on 16 vCPUs (Intel Xeon)."]}